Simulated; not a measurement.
{"formula": "LuH2Br", "space_group": "R-3m", "property": "one free layer's structure and bands, and the energy to peel it off the crystal", "method": {"name": "r²SCAN+rVV10, with HSE06 for the gap that is marked so", "program": "dft", "known_error": "In our tests its exfoliation energies lay within the wide scatter of measurements for three crystals and 35% under the one measurement for a fourth, the gaps of 11 monolayers were on average a fifth narrower than tunnelling spectra give on a substrate (which itself narrows them), and the ionisation energies of three dichalcogenides were within 0.15 eV of the usual values on a substrate, so that with the narrow gaps their affinities came out 0.4 to 0.6 eV too large, while wide-gap BN's ionisation energy was 1.5 eV too small. Those tests were all without HSE06."}, "notes": ["The layer's values leave out spin–orbit coupling.", "The shortest contact between the crystal's layers is Br–Br.", "The layer was relaxed with about 14 Å of vacuum between its images, keeping its symmetry, and wasn't tested for distortions or unstable vibrations. Its cell is converged to about 0.3% by its stress, with any steps made between relaxations in fixed cells.", "The space group and the ground state are the bulk crystal's, as are the sizes of the errors in the later notes, though their warnings about the method hold for the layer too.", "The remaining notes are on the crystal's structure and ground state.", "The gap in r²SCAN+rVV10 is typically 20 to 30% too narrow, by our tests."], "caution": "Some of these results are doubtful; see the notes after them.", "values": {"exfoliation_energy_meV_per_Å2": 16.0, "exfoliation_energy_meV_per_atom": 23, "layer_band_gap_eV": 1.89, "layer_gap_is_direct": false, "layer_least_direct_gap_eV": 2.19, "layer_valence_top_at": "Γ", "layer_conduction_bottom_at": "K", "layer_band_gap_hse06_eV": 2.4, "layer_ionisation_energy_eV": 4.92, "layer_electron_affinity_eV": 3.03, "layer_magnetic_order": "none", "layer_thickness_between_outermost_nuclei_Å": 6.91, "layer_strain_when_freed_percent": 0.0, "layer_spacing_in_the_crystal_Å": 10.15, "shortest_contact_between_layers_Å": 3.86}, "structure": {"free_layer": {"layer_group_in_its_standard_setting": "p-3m1", "cell": {"a": 3.632, "b": 3.632, "gamma": 120.0}, "columns": ["element", "x", "y", "height_Å"], "atoms": [["Lu", 0.6667, 0.3333, -1.538], ["Lu", 0.3333, 0.6667, 1.538], ["H", 0.0, 0.0, -1.357], ["H", 0.3333, 0.6667, -0.587], ["H", 0.6667, 0.3333, 0.587], ["H", 0.0, 0.0, 1.357], ["Br", 0.3333, 0.6667, -3.455], ["Br", 0.6667, 0.3333, 3.455]], "relaxed_in": "r²SCAN+rVV10"}, "bulk_crystal": {"cell": {"a": 3.632, "c": 30.444}, "sites": [["Lu", "6c", 0, 0, 0.1161], ["H", "6c", 0, 0, 0.186], ["H", "6c", 0, 0, 0.4554], ["Br", "6c", 0, 0, 0.2802]], "relaxed_in": "r²SCAN+rVV10", "starting_structure": "a guess, made by putting other elements into another crystal's structure, and relaxing or resizing it with learned potentials"}}, "ground_state": {"method": "r²SCAN+rVV10", "program": "dft", "energy_above_hull_meV_per_atom": 0, "magnetic_order": "none"}, "notes_on_the_results": {"notes": ["Where the edges lie is less sure than the gap, since other valleys may come close.", "In HSE06, by the DFT code, at the same positions and without spin–orbit coupling, the layer's gap is 2.40 eV, indirect by 0.37 eV. The crystal's gap in HSE06 is 2.32 eV."]}, "run_times": {"this_property": ["r²SCAN+rVV10 single point, 5 runs (8 atoms): from 4 s to 7 s (both of those: 147 k-points) on 4 vCPUs (AMD EPYC), summing to 24 s.", "r²SCAN+rVV10 relaxation in a fixed cell, 2 runs (8 atoms, 2 steps): 4 s (147 k-points) and 7 s (49 k-points, cell with vacuum) on 4 vCPUs (AMD EPYC).", "r²SCAN+rVV10 single point with band energies, 2 runs (8 atoms, 49 k-points, cell with vacuum): 6 s (bands at 8 k-points) and 7 s (bands at 39 k-points) on 4 vCPUs (AMD EPYC).", "HSE06 single point with band energies, 2 runs (8 atoms, bands at 2 k-points): 10 s (100 k-points) and 25 s (98 k-points, cell with vacuum) on 16 vCPUs (AMD EPYC).", "Together these used 13 vCPU-minutes."]}}